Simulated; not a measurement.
{"formula": "La4PdAgAu2", "space_group": "R-3m", "property": "electric field gradients and quadrupole couplings", "method": {"name": "r²SCAN", "program": "our DFT code", "known_error": "These runs use's own PAW data, which differ from the ground state's."}, "notes": ["The gradients are for atoms at rest. Vzz is the tensor's principal value of largest size. A coupling is the size of eQVzz/h, for the isotope's tabulated quadrupole moment Q (Stone, IAEA, INDC(NDS)-0833, 2021). A site's number counts its element's sites in the structure's order.", "Spin–orbit coupling is left out, which can move the gradients at and beside Au. In our tests it moved some heavy elements' by next to nothing, and Bi's in Bi₂Se₃ by over half."], "caution": "Some of these results are doubtful; see the notes after them.", "structure": {"cell": {"a": 5.316, "c": 25.978}, "sites": [["La", "6c", 0, 0, 0.12], ["La", "6c", 0, 0, 0.3699], ["Pd", "3a", 0, 0, 0], ["Ag", "3b", 0, 0, 0.5], ["Au", "6c", 0, 0, 0.243]], "relaxed_in": "r²SCAN", "starting_structure": "a calculated one from the Alexandria database"}, "values": {"sites": {"La1": {"Vzz_1e21_V_per_m2": 0.54, "asymmetry": 0.0, "isotope": "139La", "quadrupole_coupling_size_MHz": 2.71, "highest_NQR_line_MHz": 0.581}, "La2": {"Vzz_1e21_V_per_m2": -1.67, "asymmetry": 0.0, "isotope": "139La", "quadrupole_coupling_size_MHz": 8.29, "highest_NQR_line_MHz": 1.78}, "Pd": {"Vzz_1e21_V_per_m2": 2.3, "asymmetry": 0.0, "isotope": "105Pd", "quadrupole_coupling_size_MHz": 36.7, "highest_NQR_line_MHz": 11.0}, "Ag": {"Vzz_1e21_V_per_m2": -2.58, "asymmetry": 0.0}, "Au": {"Vzz_1e21_V_per_m2": 1.41, "asymmetry": 0.0, "Vzz_axis": "along c (towards a neighbouring La)", "isotope": "197Au", "quadrupole_coupling_size_MHz": 18.7, "highest_NQR_line_MHz": 9.33}}}, "ground_state": {"method": "r²SCAN", "program": "our DFT code", "energy_above_hull_meV_per_atom": 54, "magnetic_order": "none"}, "notes_on_the_results": {"notes": ["By Löwdin's projections in our DFT code, Au's d orbitals hold 9.58 electrons, and dxy + dx²−y² − (dxz + dyz)/2 − dz² is 0.00, with z along the axis of Vzz. These counts move charge from anions to cations, so they compare only between sites with like neighbours, and to about 0.03 electron. A positive imbalance makes Vzz more positive, but uneven p orbitals, which aren't counted, often outweigh it.", "The gradient at Pd is what is left of large parts that cancel. In our repeats of gradients over 0.3 × 10²¹ V/m² that passed our other checks, our DFT code's and VASP's sizes differed by over a quarter at 3 of 36 sites of Pd.", "The gradient at Au is less sure than the known error says. Those of linear gold(I) were 11 to 38% too small, and those of square-planar gold(III) up to 1.9 mm/s off, most of all where the measured one is near zero.", "At La1, La2, Pd and Ag, a coarser mesh of k-points may change the gradient by up to a quarter, or by 0.04 × 10²¹ V/m² where it is small."]}, "run_times": {"this_property": ["Our DFT code, r²SCAN single point with electric field gradients (8 atoms, 2,048 k-points): 2.9 min on 4 vCPUs (Intel Xeon).", "Our DFT code, r²SCAN single point with electric field gradients on a coarser k-mesh as a check (8 atoms, 864 k-points): 2.1 min on 4 vCPUs (Intel Xeon).", "Our DFT code, r²SCAN single point (8 atoms, 500 k-points): 29 s on 4 vCPUs (AMD EPYC).", "Together these used 22 vCPU-minutes."]}}